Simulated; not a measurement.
{"formula": "Ce3Be2Si4", "space_group": "C2/m", "property": "relaxed structure and formation energy", "method": {"name": "r²SCAN", "program": "dft", "known_error": "On alloys and other crystals with few anions or none in our tests, it missed measured formation enthalpies by 0.05 eV per atom and volumes by 1.5% on average. Its competing phases and elements may have used any of our builds. Put on one zero, their energies agreed within 0.13 meV per atom in nine of ten, but about one magnetic run in fifty ended in another state."}, "notes": ["A learned potential took the relaxation's first steps, and DFT finished it. No distortion of lower symmetry was looked for, except any that an order of spins or orbitals brings, so the crystal may be unstable against one.", "The hull is built from a list of measured and predicted phases of these elements, in the same method. Most of those were relaxed by a learned potential and then loosely by DFT, which in a few left the potential's cell as it was.", "The states at the Fermi level are averaged over about 0.1 eV.", "A label such as Ce1 counts that element's sites, in the structure's order.", "The formation energy is relative to fcc Ce, hcp Be and diamond Si.", "Our list of phases has no other structure of this formula, so none was compared.", "r²SCAN leaves the 4f electron of trivalent Ce at the Fermi level, which can make an insulator a metal. A partly filled 4f shell has several states in r²SCAN, and a calculation can end in one that is up to 0.1 eV per atom above the lowest.", "r²SCAN can give a metal moments that are too large, or that the real one lacks, and can choose the wrong order.", "The moment on Ce is the spin alone, without the orbital moment, which opposes the spin and is usually larger."], "caution": "Some of these results are doubtful; see the notes after them.", "structure": {"cell": {"a": 11.028, "b": 3.957, "c": 8.083, "beta": 96.01}, "sites": [["Ce", "2a", 0, 0, 0], ["Ce", "4i", 0.335, 0, 0.3327], ["Be", "4i", 0.3903, 0, 0.7192], ["Si", "4i", 0.0606, 0, 0.3848], ["Si", "4i", 0.2834, 0, 0.9371]], "relaxed_in": "r²SCAN", "before_relaxation": {"source": "a calculated one from the Alexandria database", "space_group": "C2/m", "cell": {"a": 10.863, "b": 3.926, "c": 7.998, "beta": 96.6}, "sites": [["Ce", "2a", 0, 0, 0], ["Ce", "4i", 0.3352, 0, 0.3327], ["Be", "4i", 0.3898, 0, 0.7183], ["Si", "4i", 0.0609, 0, 0.3845], ["Si", "4i", 0.2836, 0, 0.9362]]}}, "values": {"formation_energy_eV_per_atom": -0.691, "energy_above_hull_meV_per_atom": 0, "cohesive_energy_eV_per_atom": 4.93, "band_gap_eV": 0.0, "states_at_fermi_level_per_eV_per_atom": 0.55, "unenhanced_sommerfeld_coefficient_mJ_per_K2_per_mol_of_atoms": 1.3, "density_g_per_cm3": 5.21, "volume_Å3_per_atom": 19.49, "magnetic_order": "antiferromagnetic", "kind_of_order_is_decided_in_this_method": false, "net_moment_μB_per_formula_unit": 0.0, "dimensions_of_bonding": 3, "is_polar": false, "nearest_neighbours_Å": {"Be–Si": 2.22, "Ce–Si": 3.1}, "neighbours": {"Ce1": "8 Si (4 at 3.10, 2 at 3.11 and 2 at 3.22 Å), 4 Be at 3.16 Å and 6 Ce (4 at 3.94 and 2 at 3.96 Å)", "Ce2": "8 Si at 3.10 to 3.19 Å, 4 Be (1 at 3.10, 1 at 3.12 and 2 at 3.17 Å) and 6 Ce (2 at 3.94, 2 at 3.96 and 2 at 3.97 Å)", "Be": "3 Si (1 at 2.22 and 2 at 2.24 Å) and 6 Ce at 3.10 to 3.17 Å", "Si1": "2 Be at 2.24 Å, 1 Si at 2.40 Å and 6 Ce at 3.10 to 3.17 Å", "Si2": "1 Be at 2.22 Å, 2 Si at 2.38 Å and 6 Ce at 3.10 to 3.22 Å"}, "shortest_distances_of_other_pairs_Å": {"Be–Be": 3.96}, "lowest_mixture_of_other_formulas": [{"formula": "Ce2BeSi3", "space_group": "Fmmm", "share_of_atoms": 0.667, "formation_energy_eV_per_atom": -0.71, "structure_is_from": "Alexandria"}, {"formula": "CeBeSi", "space_group": "P6_3/mmc", "share_of_atoms": 0.333, "formation_energy_eV_per_atom": -0.596, "structure_is_from": "OQMD"}], "energy_above_that_mixture_meV_per_atom": -19}, "notes_on_the_results": {"notes": ["The relaxed crystal is itself among the listed phases, one from Alexandria.", "The magnetic order is undecided, since the lowest states are too close to rank with confidence."]}, "run_times": {"relaxation_and_ground_state": ["The learned potential PET-MAD, first guess at the structure, which DFT may not use (9 atoms): 9 s on 4 vCPUs (Intel Xeon).", "r²SCAN single point, 2 runs (9 atoms): 16 s (240 k-points, light settings) and 22 s (60 k-points, spin-polarised) on 4 vCPUs (Intel Xeon).", "r²SCAN single point, 13 runs (spin-polarised): from 9 s (9 atoms, 240 k-points, light settings) to 71 s (18 atoms, 270 k-points) on 16 vCPUs, summing to 5.6 min.", "r²SCAN relaxation (9 atoms, 240 k-points, spin-polarised, 5 steps): 29 s on 16 vCPUs (Intel Xeon).", "r²SCAN single point, 2 runs (spin-polarised, light settings): 51 s (18 atoms, 120 k-points) and 2.0 min (9 atoms, 240 k-points) on 16 vCPUs (Intel Xeon).", "r²SCAN single point with band energies (18 atoms, 270 k-points, bands at 357 k-points, spin-polarised): 1.9 min on 16 vCPUs (Intel Xeon).", "Together these used 3.0 vCPU-hours."]}}